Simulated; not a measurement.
{"formula": "AgAsSe2", "space_group": "R-3m", "property": "the gap in a hybrid that is tuned to an exact condition in this crystal", "method": {"name": "an optimally tuned hybrid, starting from the crystal as relaxed in r²SCAN", "program": "Our DFT code; Quantum ESPRESSO 7.5 and the patched development version 8.0dev_s227 for the tuning; Wannier90 4.0.3", "run_in": "an optimally tuned hybrid", "in_general": "It is a PBE-based variant of Wing et al.'s hybrid (arXiv:2012.03278). Exact exchange has a share 1/ε∞ at long range. At short range it is tuned until removing an electron from a valence Wannier function costs its level's depth. Elements beyond Ni bring spin–orbit coupling. On 16 simple solids' measured cells, ours missed measured gaps by 0.13 eV on average, 0.4 at worst, allowing for omitted zero-point motion. Quantum ESPRESSO gives the energies, Wannier90 the function, pydefect the images' term and our DFT code the bands. Our own scripts find the share and the function's level and spread, and take spin–orbit coupling and off-mesh edges from a simpler hybrid."}, "notes": ["The crystal as relaxed in r²SCAN was calculated, with no atom moved, in a hybrid based on PBE whose share of exact exchange changes smoothly with the distance between electrons, from one value to another, and is half-way at 1.3 Å. That distance, set by a range parameter of 0.2 per bohr, is held fixed. Quantum ESPRESSO and Wannier90 tuned the share, and our DFT code gave the bands.", "The share at short range was tuned on a Wannier function of the topmost isolated valence bands (11 per formula unit). Of the functions nearest to Se, which make up 86% of the levels near the valence top, it had the highest mean level in a first trial. Its centre is 0.36 Å from Se, and its spread is 4.07 Å²."], "caution": "Some of these results are doubtful; see the notes after them.", "values": {"band_gap_by_the_optimally_tuned_hybrid_in_eV": null, "excess_of_the_least_direct_gap_over_the_band_gap_by_the_optimally_tuned_hybrid_in_eV": null, "tuned_share_of_exact_exchange_at_short_range_in_%": 17.2, "spread_of_the_Wannier_function_that_it's_tuned_on_in_Å²": 4.07}, "structure": {"cell": {"a": 3.892, "c": 19.619}, "sites": [["Ag", "3a", 0, 0, 0], ["As", "3b", 0, 0, 0.5], ["Se", "6c", 0, 0, 0.2454]], "relaxed_in": "r²SCAN", "starting_structure": "a measured one from the Crystallography Open Database"}, "notes_on_the_results": {"notes": ["At long range the share is 3.6%, the inverse of the electronic permittivity, which by perturbation theory in r²SCAN is 28.1, the mean of the principal values 19.2, 32.6 and 32.6. One share is a rough description of screening that differs so much by direction.", "In exact theory, taking an electron out of the highest filled level costs just that level's depth. A solid's bands are too spread out to show whether a hybrid obeys this, so it is asked of the function. In a cell of 44 atoms, with 0.08 eV added for the hole's periodic images, taking the electron out cost within 0.01 eV of the depth at a share of 17%, and 0.06 eV less than the depth at a share of 21%. A straight line through those gives the tuned share, 17.2%.", "Band gap in the tuned hybrid, without spin–orbit coupling: 0.18 eV, indirect, from a point near k = (0.21, 0.21, 0) to the zone-boundary point k = (0, 0, 1.5). The least direct gap is 1.00 eV, at a point near k = (0, 0.18, 0.19). Here k is in the reciprocal axes of the conventional cell.", "The gap with the coupling isn't given. The coupling leaves r²SCAN with a gap of only 0.10 eV, so this calculation can't rule out that it inverts the bands, which this hybrid would misjudge."]}, "run_times": {"this_calculation": ["Our DFT code, r²SCAN DFPT permittivity and Born charges with their ground state (4 atoms, 256 k-points, 2,048-point k-mesh for the field's response in a reduced basis): 2.7 min on 16 vCPUs (AMD EPYC).", "pydefect, image-charge correction: 2 s on 4 vCPUs (AMD EPYC).", "Our DFT code, PBE-based global hybrid single point, 2 runs (4 atoms, 196 k-points): 11 to 23 s each on 16 vCPUs (AMD EPYC).", "Our DFT code, PBE-based global hybrid single point with band energies (4 atoms, 196 k-points, bands at 8 k-points): 61 s on 16 vCPUs (AMD EPYC).", "Our DFT code, range-separated hybrid single point (4 atoms, 196 k-points): 14 s on 16 vCPUs (AMD EPYC).", "Our DFT code, r²SCAN+SOC single point with band energies (4 atoms, 196 k-points, with a search for the band edges): 29 s on 16 vCPUs (AMD EPYC)."]}}